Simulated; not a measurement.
{"formula": "CaCuGa5", "space_group": "P4/mmm", "property": "Bader charges", "method": {"name": "r²SCAN, with Bader's analysis of the density", "program": "our DFT code", "known_error": "In our tests on over 100 crystals, our DFT code's and VASP's mean charges of an element differed by 0.01 e in the median, and by about 0.3 e at most, in perchlorates, where our DFT code's match a calculation with all the electrons."}, "notes": ["Sites are numbered by element in the order of the structure's list, and are given only where an element's atoms differ by 0.05 e or more.", "A Bader charge is not an oxidation state: in a salt it's usually smaller, and in an alloy it also counts how the atoms share the space.", "Our own script averages the atoms' charges, and gives any maximum of the density on a bond between two like atoms of a non-metal or metalloid to those atoms.", "Electrons between the atoms, as in an electride, count as an atom's unless the density has a maximum there."], "structure": {"cell": {"a": 4.323, "c": 6.744}, "sites": [["Ca", "1a", 0, 0, 0], ["Cu", "1b", 0, 0, 0.5], ["Ga", "1c", 0.5, 0.5, 0], ["Ga", "4i", 0, 0.5, 0.3022]], "relaxed_in": "r²SCAN", "starting_structure": "a calculated one from the Alexandria database"}, "values": {"mean_charges_e": {"Ca": 1.25, "Cu": -0.4, "Ga": -0.17}, "charges_of_unlike_sites_e": {"Ga1": -0.38, "Ga2": -0.12}, "mean_basin_volumes_Å3": {"Ca": 12.5, "Cu": 14.7, "Ga": 19.8}}, "ground_state": {"method": "r²SCAN", "program": "our DFT code", "energy_above_hull_meV_per_atom": 121, "magnetic_order": "none"}, "run_times": {"this_property": ["Our DFT code, r²SCAN single point with Bader charges (7 atoms, 640 k-points): 34 s on 4 vCPUs (Intel Xeon)."]}}